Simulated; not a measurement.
{"formula": "Al2O3", "space_group": "Pbcn", "property": "lattice thermal conductivity", "of": {"temperature_K": 300}, "method": {"name": "the phonons' Boltzmann equation with three-phonon, four-phonon and isotope scattering, and wave-like tunnelling between branches, on forces from r²SCAN", "program": "The DFT code, phono3py 4.13 and FourPhonon 1.3, with our own scripts for the force constants", "known_error": "In our test of r²SCAN near 300 K on 44 crystals that are bonded in three dimensions, it lay typically 13% above single crystals' measured values and 50% above polycrystals', and one in ten was off by a factor of 2."}, "notes": ["The conductivity is a mean over directions, for the perfect lattice as it is at 0 K, whether or not that survives to this temperature.", "The force constants were fitted to the forces in 70 randomly displaced supercells, with Born charges found by perturbation theory with r²SCAN.", "The strongest bonds set the cubic forces' share, which says little of a loosely held atom.", "The carriers' medians are weighted by the heat that each mode carries, and that of the free path needn't be the product of the other two. These medians follow whichever modes still carry the heat, so more scattering can raise them.", "Branches are counted from the lowest at each wavevector.", "The phonons' mesh has 315 wavevectors, and a listed mode's share of the heat is that of all its equivalent wavevectors together. The modes nearest Γ also stand for the longer waves that the mesh misses, so their shares, and those of the lowest frequencies, depend on the mesh.", "Tunnelling between branches is in the conductivity, and is left out of the shares of the heat and of the medians.", "The grains' walls are taken to scatter every phonon. The values by axis within one grain have the bulk crystal's tunnelling.", "An element's sites are numbered in the order in which the structure lists them.", "Wavevectors q are in the reciprocal axes of the conventional cell.", "The remaining notes are on the crystal's structure and ground state.", "The gap in r²SCAN is typically 20 to 30% too narrow, by our tests."], "structure": {"cell": {"a": 7.018, "b": 4.798, "c": 4.939}, "sites": [["Al", "8d", 0.1093, 0.2479, 0.031], ["O", "4c", 0, 0.9501, 0.25], ["O", "8d", 0.1541, 0.393, 0.3981]], "relaxed_in": "r²SCAN", "starting_structure": "a calculated one from the Materials Project"}, "values": {"conductivity_W_per_m_K": 21, "conductivity_by_axis_W_per_m_K": {"a": 20, "b": 23, "c": 20}, "isotopically_pure_conductivity_W_per_m_K": 21, "conductivity_in_100_nm_grains_W_per_m_K": 14, "conductivity_by_axis_within_one_100_nm_grain_W_per_m_K": {"a": 13, "b": 16, "c": 14}, "frequency_below_which_heat_is_carried_in_100_nm_grains_cm-1": {"50%": 199, "90%": 441}, "percent_of_heat_by_the_lowest_three_branches_in_100_nm_grains": 55, "lattice_thermal_diffusivity_mm2_per_s": 6.5, "isochoric_heat_capacity_MJ_per_m3_K": 3.19, "heat_carriers": {"median_free_path_nm": 30, "median_speed_km_per_s": 5.9, "median_lifetime_ps": 4.7, "percent_of_heat_capacity_that_carries_half_the_heat": 1.4}, "frequency_below_which_heat_is_carried_cm-1": {"50%": 163, "90%": 400}, "percent_of_heat_by_frequency_cm-1": {"0 to 100": 26, "100 to 150": 22, "150 to 200": 16, "200 to 250": 11, "250 to 300": 7, "300 to 350": 4, "350 to 400": 4, "400 to 450": 4, "450 to 500": 2, "over 500": 4}, "percent_of_heat_by_branch": {"1": 19, "2": 26, "3": 22, "4": 5, "5": 5, "6": 2, "7 to 60": 21}, "modes_that_carry_the_most_heat": [{"branch": 3, "at": "q = (0, 1/9, 0)", "equivalent_wavevectors": 2, "frequency_cm-1": 87, "speed_km_per_s": 11, "lifetime_ps": 29, "percent_of_heat": 4.0}, {"branch": 2, "at": "q = (0, 1/9, 1/7)", "equivalent_wavevectors": 4, "frequency_cm-1": 86, "speed_km_per_s": 6.9, "lifetime_ps": 23, "percent_of_heat": 2.7}, {"branch": 3, "at": "q = (1/5, 1/9, 0)", "equivalent_wavevectors": 4, "frequency_cm-1": 134, "speed_km_per_s": 11, "lifetime_ps": 9.1, "percent_of_heat": 2.5}, {"branch": 2, "at": "q = (1/5, 1/9, 1/7)", "equivalent_wavevectors": 8, "frequency_cm-1": 105, "speed_km_per_s": 6.5, "lifetime_ps": 13, "percent_of_heat": 2.4}, {"branch": 1, "at": "q = (1/5, 0, 0)", "equivalent_wavevectors": 2, "frequency_cm-1": 59, "speed_km_per_s": 6.1, "lifetime_ps": 41, "percent_of_heat": 2.4}, {"branch": 2, "at": "q = (0, 0, 1/7)", "equivalent_wavevectors": 2, "frequency_cm-1": 60, "speed_km_per_s": 6.1, "lifetime_ps": 40, "percent_of_heat": 2.4}, {"branch": 3, "at": "q = (1/5, 1/9, 1/7)", "equivalent_wavevectors": 8, "frequency_cm-1": 164, "speed_km_per_s": 9.9, "lifetime_ps": 5.2, "percent_of_heat": 2.2}, {"branch": 3, "at": "q = (1/5, 0, 1/7)", "equivalent_wavevectors": 4, "frequency_cm-1": 143, "speed_km_per_s": 10, "lifetime_ps": 8.2, "percent_of_heat": 2.1}], "heat_capacity_weighted_anharmonic_linewidth_percent_of_frequency": 0.87, "cubic_forces_at_classical_thermal_displacements_percent_of_harmonic": 10, "four_phonon_percent_of_heat_carrying_phonons_scattering": 3, "tunnelling_percent_of_conductivity": 4}, "measured": ["Measured on Al2O3 (phase not stated): thermal conductivity 0.29 W/(cm K) (ceramic, 99 wt% Al2O3).", "Measured on Al2O3 (R-3c): thermal conductivity 36.3 W/(m K) (in the basal plane, 295 K, beam-offset frequency-domain thermoreflectance).", "Measured on Al2O3 (sapphire, R-3c): thermal conductivity 36.8 W/(m K) (single crystal, along c, 298 K, laser flash).", "Measured on Al2O3 (corundum, R-3c): thermal conductivity 0.3 W/(cm K) (in the basal plane, 298 K).", "Measured on Al2O3 (corundum, R-3c): thermal conductivity 38.9 W/(m K) (along c, 298 K).", "Measured on Al2O3 (phase not stated): thermal conductivity 30 W/(m K) (298 K, bulk).", "Measured on Al2O3 (corundum, R-3c): thermal conductivity 33 W/(m K) (along c, 298 K)."], "ground_state": {"method": "r²SCAN", "program": "dft", "energy_above_hull_meV_per_atom": 101, "magnetic_order": "none"}, "notes_on_the_results": {"notes": ["The conductivity would be 3% higher without four-phonon scattering, and unchanged in the relaxation-time approximation.", "Our own correction for the longest sound waves, which phono3py's mesh samples poorly, gives 14% of the conductivity.", "Tunnelling isn't calculated again for the mean values without four-phonon scattering, with one isotope of each element and in grains, but is held at 0.88 W/(m K).", "By the fitted force constants, the lowest optical mode at Γ is 214 cm⁻¹, moving the atoms mostly along c, with 50% of its kinetic energy on Al and 50% on O (29% on O1 and 22% on O2); and the lowest mode of the waves that double the cell, at q = (1/2, 0, 0), is 140 cm⁻¹, moving the atoms mostly along c, with 54% of its kinetic energy on Al and 46% on O (28% on O2 and 18% on O1).", "A separate calculation of its harmonic spectrum, by frozen waves, found no imaginary mode at its own wavevectors.", "The remaining notes are on the crystal's structure and ground state.", "The crystal lies 101 meV per atom above another structure of this formula, a measured one (COD 2300448) in space group R-3c."]}, "run_times": {"this_property": ["Drawing of randomly displaced supercells: 3 s on 4 vCPUs (AMD EPYC).", "r²SCAN single point, 22 runs: from 9 s (80 atoms, 4 k-points) to 24 s (60 atoms, 2×2×2 k-mesh) on 4 vCPUs, summing to 6.4 min.", "r²SCAN single point, 52 runs: from 5 s (100 atoms, 4 k-points) to 19 s (100 atoms, 2×2×2 k-mesh) on 16 vCPUs, summing to 9.3 min.", "r²SCAN DFPT permittivity and Born charges with their ground state (20 atoms, 72 k-points, further k-points of its own for the field's response): 12 s on 4 vCPUs (AMD EPYC 9R45).", "phono3py and FourPhonon, phonon Boltzmann transport with three-phonon scattering and randomly sampled four-phonon processes, after a fit of force constants to given forces (20 atoms, 315 three-phonon q-points): 4.5 min on 16 vCPUs (Intel Xeon).", "Together these used 4.1 vCPU-hours."]}}